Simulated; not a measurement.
{"formula": "Li5AlO4", "space_group": "Pbca", "property": "point defect", "of": {"defect": "interstitial Li"}, "method": {"name": "HSE06 supercell at one k-point, with the atoms held where r²SCAN left them after a search in PBEsol, and corrected for its size", "program": "VASP 6.6.1, with our DFT code for the band gap and the permittivities, and pydefect 0.10.1 for the correction"}, "notes": ["Charges from +1 to −1 were calculated, in a supercell of 80 atoms whose images lie 8.9 Å apart. There, at one mean-value k-point, away from Γ, VASP relaxed seven defect structures with PBEsol, and then, with r²SCAN, the best at each charge that the defect held. A relaxation stops, often at its first step in the second functional, once it is predicted to gain under 4 meV more in the first or 8 meV in the second, and that gain is counted. One that runs out of steps may have up to 50 meV left. The size correction (after Kumagai and Oba) uses a static permittivity of 6.5 to 7.0 by axis.", "Only its likeliest places were calculated, so a lower one may have been missed. Only the nearest neighbours are listed, so longer bonds may be left out.", "The remaining notes are on the crystal's structure and ground state.", "The gap in r²SCAN is typically 20 to 30% too narrow, by our tests."], "caution": "Some of these results are doubtful; see the notes after them.", "values": {"host_band_gap_eV": 6.63, "stable_charges": [1, 0], "further_charges_may_be_stable": true, "transition_levels": [{"charges": "+1/0", "above_valence_band_eV": null, "below_conduction_band_eV": null}]}, "structure": {"cell": {"a": 8.909, "b": 9.066, "c": 9.032}, "sites": [["Li", "8c", 0.0992, 0.1445, 0.1269], ["Li", "8c", 0.1026, 0.6589, 0.8816], ["Li", "8c", 0.1315, 0.621, 0.1466], ["Li", "8c", 0.1384, 0.1018, 0.3856], ["Li", "8c", 0.1669, 0.6196, 0.6058], ["Al", "8c", 0.1162, 0.123, 0.8559], ["O", "8c", 0.0005, 0.2425, 0.9632], ["O", "8c", 0.0061, 0.5104, 0.7474], ["O", "8c", 0.2321, 0.243, 0.7519], ["O", "8c", 0.2387, 0.038, 0.9855]], "relaxed_in": "r²SCAN", "starting_structure": "a calculated one from the Materials Project"}, "ground_state": {"method": "r²SCAN", "program": "our DFT code", "energy_above_hull_meV_per_atom": 0, "magnetic_order": "none"}, "notes_on_the_results": {"notes": ["VASP then ran HSE06 on two of the defect's structures and on the perfect cell, with the atoms held. Those are the states that were stable in r²SCAN or might become so, and the hybrid hasn't tested any other charge. The valence-band top is the perfect cell's highest level, moved by r²SCAN's step from its k-point to the true top, and the gap of 6.6 eV is HSE06's by our DFT code.", "As the Fermi level rises through the gap, the defect's charge goes from +1 to 0. (+1/0) isn't settled: at a charge of 0, the search for a trapped electron found only one that has at most a quarter of its orbital on any one atom, and whose depth this method can't give. Such a carrier can still be a small polaron that one atom shares with its neighbours. By r²SCAN or r²SCAN+rVV10, with the self-interaction taken out, most that we examined had over two thirds of their orbital on seven atoms. It isn't known whether the defect can turn negative.", "Counting from the valence-band top, the study from r²SCAN's energies, in the same gap, has (+1/0) not settled.", "At a charge of +1, it has 4 O at 1.90 to 2.00 Å and 5 Li at 2.18 to 2.30 Å.", "In HSE06 some of the charge is in a band at a charge of 0, so that state is left out.", "These further numbers aren't settled. A state at a charge of 0 isn't counted, since some of the charge is in a band. If it is counted, then by HSE06's own states, at +1 and 0, (+1/0) lies 0.06 eV below the conduction-band bottom. The energy of an electron in a wide orbital depends on the cell. At its one k-point, the perfect crystal's lowest empty level lies 0.50 eV above the conduction-band bottom, and the electron gains up to 0.18 eV by exchange with itself.", "HSE06 often makes so wide a gap too narrow, by a few tenths of an eV or, in the widest, by over 2 eV, so levels may lie further from one edge or both than is given, and one just inside the true gap may be missed."], "on_the_method": {"known_error": "This sort of defect wasn't checked systematically, but donors' levels deeper than 0.1 eV were 0.3 eV from measured ones on average, and anion vacancies' 0.5 eV."}}, "run_times": {"this_property": ["Our DFT code, r²SCAN single point (80 atoms, 3×3×3 k-mesh): 9 s on 16 vCPUs (AMD EPYC).", "Our DFT code, HSE06 single point (80 atoms, 8 k-points): 1.8 min on 32 vCPUs (AMD EPYC).", "Our DFT code, r²SCAN single point with band energies (80 atoms, 36 k-points, bands at 4 k-points): 13 s on 16 vCPUs (AMD EPYC).", "Our DFT code, r²SCAN DFPT Γ-point phonons, permittivity and Born charges with their ground state (80 atoms, 3×3×3 k-mesh, further k-points of its own for the field's response): 3.8 min on 16 vCPUs (AMD EPYC).", "pydefect, finite-size charge corrections, 11 runs: 2 to 4 s each on 4 vCPUs, summing to 30 s.", "Its runs, timed or not, include those on the perfect crystal, and the semilocal search for the defect's structures."]}}